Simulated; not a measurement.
{"formula": "Tl2CdFeF6", "space_group": "Immm", "property": "magnetic ordering temperature, exchange couplings and magnons", "method": {"name": "r²SCAN+U (U = 2.5 eV on Fe) fit to collinear orders' energies, with a classical Monte Carlo", "program": "The DFT code and UppASD 6.0.2", "known_error": "On oxides and fluorides with a U it was mostly too low, and came within a quarter of the measured ordering temperature for 7 of 9 in our first test but only 1 of 11 in a second, where it gave 0.1 to 2 times the measured one, and it was far too high for a ferromagnetic iodide."}, "notes": ["The couplings are from the energies of collinear orders, with the relaxed crystal held. 16 runs were made, in cells of up to 40 atoms. The k-meshes have 16 to 36 points.", "The magnons are from linear spin-wave theory without anisotropy.", "The Curie–Weiss temperature is much rougher than an ordering temperature, and can have the wrong sign where couplings compete.", "A coupling's neighbours are the number of such pairs that an atom of its first site has, on average.", "With the same couplings, quantum spins S would have mean-field and Curie–Weiss temperatures (S + 1)/S times as large as these classical ones.", "With a U the couplings and magnons may still be too strong. Classical spins order too low, which can hide that in the temperature.", "The values leave out spin–orbit coupling.", "The remaining notes are on the crystal's structure and ground state.", "In our tests on five chlorides and bromides, the gap in r²SCAN with a U was up to 1.5 eV too narrow. We have tested no fluoride, whose gap may be several eV too narrow.", "With spin–orbit coupling a gap in r²SCAN+U is usually too narrow, so it needn't be nearer the real one than the gap without.", "r²SCAN+U can choose the wrong magnetic order, or give one to a crystal that really has none."], "caution": "Some of these results are doubtful; see the notes after them.", "values": {"neel_temperature_K": 3.5, "mean_field_temperature_K": 7.6, "curie_weiss_temperature_K": -19, "model_keeps_the_order": true, "magnon_bandwidth_meV": 1.8, "fastest_magnon_speed_km_per_s": 1.2, "slowest_magnon_speed_km_per_s": 0.27, "mean_spins_with_what_they_induce_μB": {"Fe": 4.0}, "chief_couplings": [{"pair": "Fe–Fe", "distance_Å": 6.0, "neighbours": 2, "spins": "opposed", "J_meV": -0.41}, {"pair": "Fe–Fe", "distance_Å": 6.08, "neighbours": 8, "spins": "half opposed", "J_meV": -0.42}, {"pair": "Fe–Fe", "distance_Å": 6.1, "neighbours": 2, "spins": "opposed", "J_meV": -0.49}, {"pair": "Fe–Fe", "distance_Å": 8.55, "neighbours": 4, "spins": "parallel", "J_meV": 0.03}, {"pair": "Fe–Fe", "distance_Å": 8.64, "neighbours": 2, "spins": "parallel", "J_meV": 0.02}]}, "structure": {"cell": {"a": 5.997, "b": 6.1, "c": 8.638}, "sites": [["Tl", "4i", 0, 0, 0.2507], ["Cd", "2b", 0, 0.5, 0.5], ["Fe", "2d", 0.5, 0, 0.5], ["F", "4j", 0.5, 0, 0.2561], ["F", "8n", 0.2363, 0.2561, 0]], "relaxed_in": "r²SCAN+U (U = 2.5 eV on Fe)", "starting_structure": "a calculated one from the Alexandria database"}, "ground_state": {"method": "r²SCAN+U", "program": "dft", "energy_above_hull_meV_per_atom": 0, "magnetic_order": "antiferromagnetic"}, "notes_on_the_results": {"notes": ["They are fitted to E = −Σ J e·e over pairs of unit vectors, so a positive J favours parallel spins. There are 5 couplings, out to 8.6 Å, which take in those of longer bonds. The fit misses the energies by 0.00 meV per spin, where those energies span 3.5 meV per spin.", "All of one atom's couplings add up to: Fe +1.97 meV. In such a sum each counts as positive where it favours this order. In the model, parallel spins lie 3.5 meV per spin above this order, with the structure held.", "In the model this order is stable against every small turn, so no spiral, canting or other order lies lower.", "Couplings that oppose this order cancel 46% of those that favour it. The Monte Carlo's figure is sensitive to errors in that share."]}, "run_times": {"this_property": ["r²SCAN+U single point, 8 runs (20 atoms, spin-polarised): from 24 s (36 k-points) to 43 s (32 k-points) on 4 vCPUs (Intel Xeon), summing to 4.4 min.", "r²SCAN+U single point, 8 runs (40 atoms, spin-polarised): from 10 s (18 k-points) to 33 s (16 k-points) on 16 vCPUs, summing to 3.1 min.", "UppASD, classical Heisenberg Monte Carlo temperature scan with the model's ground state and spin waves (2 spins and 18 couplings per cell, supercells of some thousands of spins): 26 s on 16 vCPUs (AMD EPYC).", "Together these used 74 vCPU-minutes."]}}